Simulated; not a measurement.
{"property": "capture of carriers at a defect's level", "host": "SiGe, ordered as zinc blende (the real alloy is random)", "formula": "SiGe", "space_group": "F-43m", "defect": "Fe on a site of Si", "symbol": "Fe_Si", "level": "(-1/-2)", "series": ["Capture at the levels of Fe_Si in SiGe, ordered as zinc blende (the real alloy is random)", "Capture at the (-1/-2) level of Fe_Si in SiGe, ordered as zinc blende (the real alloy is random), alone and with a neighbouring defect", "Capture at the (-1/-2) level of defects on a site of Si in SiGe, ordered as zinc blende (the real alloy is random)", "Capture at the (-1/-2) level of Fe on a group-IV site, in several hosts"], "method": "Every value is calculated by DFT, and not measured, in our plane-wave PAW DFT code. Each is under its method's name: the screened hybrid HSE06; DD-r²SCAN, which is r²SCAN with a share of 1/ε∞ = 0.081 of unscreened exact exchange; the middle-range hybrid HISS; or plain r²SCAN, whose gap is too narrow. The cell has 216 sites, on r²SCAN's lattice, with a shifted 2×2×2 k-mesh and smooth cutoffs centred on 390 eV (HSE06 and HISS) and 510 eV (DD-r²SCAN and r²SCAN). The defect's runs and the band edges take large frozen cores for Ge. Each charge's start came from a search of many sites, shapes and spins in r²SCAN and HSE06. HSE06 relaxed those starts. To find two states that a downhill path joins, one charge's structure is then given the other charge and relaxed. Each method relaxed both states at those spins, and followed each along the line through the minima, with closed shells kept unpolarised. Lower electronic states were searched for at both minima's structures, and not at the other points. The points take a looser SCF tolerance than the default, which moved a test's energy by under 0.2 meV. Where the carrier leaves its orbital on the defect, the difference of the two curves is extended as a straight line. Levels have Kumagai and Oba's correction (Phys. Rev. B 89, 195205), and count from that method's own band edges. Cross-sections follow Alkauskas, Yan and Van de Walle (Phys. Rev. B 90, 075202), on each method's anharmonic curves. All take HSE06's electron–phonon coupling with the bands within 26 meV of the edge, uncorrected for the cell's charge, and a point charge's Sommerfeld factor at HSE06's harmonic mean mass. That analysis is by our own code. There is no spin–orbit coupling, dispersion term, vibrational entropy or narrowing of the gap by vibrations.", "lab_check": {"result": "This kind missed most of the marks that were set before it was compared with measurements. Only its levels passed. The figures are HSE06's, mostly for Si, Ge and GaN, and no gate oxide or silicon nitride was checked.", "levels": "Passed in HSE06 and DD-r²SCAN, and missed in the other two. 55 of 57 were found, and missed by 0.13 eV on average (10% of the gap), and by up to 0.67. DD-r²SCAN's missed by 0.13, HISS's by 0.18 and r²SCAN's by 0.28. Differences within a host missed by 0.14 eV, which is 90% of their mean size, though those over 0.2 eV had the right sign in 93% of pairs. The only three in oxides (Ga₂O₃ and ZnO) were all about 0.4 eV too shallow (34 to 71% of their depth). HSE06's gaps of GaN and AlN are 8% too narrow, and the other hybrids' 5 to 16% too wide. Oxides' gaps may be further off.", "relaxation_energies": "Missed. 20 were too large by 0.17 eV on average (53% of the measured mean), as an offset and not a factor, and the other hybrids' were larger still. In GaN about 0.07 eV of that comes from how the measured ones are defined. Changes within a host were good to 28%, and those over 0.1 eV had the right sign in 96% of pairs. Ten phonon energies were 37% too low, largely as they leave out the ions beyond the cell.", "light": "Missed. All 16 energies were too low, by 0.45 eV on average (17%; DD-r²SCAN's missed by 12% and HISS's by 11%) and by up to 1.3 in ZnO, though changes over 0.2 eV within a host all had the right sign. Ten widths in GaN were within 11% on average, but their order was unreliable.", "cross_sections": "Missed badly. 30 of 44 got a value. The 16 that release under three times their relaxation energy were off by a median factor of 10, and by up to 10⁵. The other 14 were off by a median factor of about 6,000, and by up to 10¹⁰ or more, nearly all too low, as were all 7 at attractive centres.", "barriers": "Missed. The cross-sections' own had a value for only 11, which missed by 0.02 eV on average, or as much as their size. Of the 16 classical barriers on the curves, 8 were under 0.1 eV, and the rest were 0.12 to 2.3 eV. So a high barrier or a small cross-section here doesn't show that the real capture is slow."}, "known_error": "A random sample, of 69 levels of 25 defects, was repeated in HSE06 in a cell about twice as large, at one k-point. In gaps over 2 eV the levels moved by 0.3% of the gap on average, the relaxation energies by 1.5% of their mean and the barriers by 5% of theirs. In narrower gaps those were 1.3%, 7% and 27%, the last mostly in a few cases. Cross-sections typically moved under twofold, but at worst by over 10⁵ (in Ge). By the later, fuller set of those repeats, about one in nine distances between the minima, and one in seven Huang–Rhys factors, moved by 10% or more. Searching 26 crossings in all coordinates changed their barriers by about 20% of their mean, and lowered 5 by over 0.1 eV. In a small cell, VASP's HSE06 repeated 172 sums of the two relaxation energies to 0.3% of their mean in the wider gaps, and to 0.5% in the narrower. In one more it ended in another electronic state, and was 55% higher. A barrier that rests on an extended curve is rough. Searching 47 defects again, with three times the random moves, found a state that was over 0.1 eV lower at 5 of their 154 stable charges (3%), all in oxides.", "definitions": "Q is the mass-weighted distance along the straight line from the higher charge's minimum (x = 0) to the lower's (x = 1). A charge's relaxation energy is its energy at the other's structure above its own minimum. Its phonon energy is from the cell's curvature along Q about that minimum, and its Huang–Rhys factor counts the phonons in its relaxation. A barrier on the curves is the least classical energy at which the two states meet, with the carrier at its band's edge. Tunnelling or a crossing off the line can make a real activation energy far lower, and a repulsive centre's field adds to it. Marcus's is (released − λ)²/4λ, for the mean relaxation energy λ, where the two are within twofold. A capture is inverted if it releases more than the final charge's relaxation energy. Light's energies are vertical ones, between the level and that band's edge. They're given where they lie in the gap and both charges keep the carrier on the defect, and don't show that it glows. A width is at half height, for a Gaussian. It takes one vibration along the line for all those in the cell, and so is narrower than they would give wherever soft and stiff ones both take part. A cross-section is for direct capture by many phonons alone, into one final structure, and is the coefficient over √(3kT/m), with the density-of-states mass. It leaves out capture through excited or hydrogen-like states, other vibrations, Auger capture and light, so a real one can be far larger. The carrier is taken to be in its band, though many oxides trap holes by themselves. A host's atom between the sites, with an empty site beside it, has sometimes just swung aside by about 1 Å, with its bonds whole. A small v is a vacancy.", "notes_with_values_in_HSE06_unless_they_name_another_method": ["Some of these results are doubtful; see the notes after them."], "band_gap_eV": {"HSE06": 1.09, "DD-r²SCAN": 1.1, "HISS": 1.35, "r²SCAN": 0.77}, "level_above_valence_band_eV": {"HSE06": 0.88, "DD-r²SCAN": 1.02, "HISS": 0.87, "r²SCAN": 0.87}, "distance_between_the_minima_u½Å": {"HSE06": 0.71, "DD-r²SCAN": 0.81, "HISS": 0.64, "r²SCAN": 0.88}, "longest_move_of_an_atom_Å": {"HSE06": 0.02, "DD-r²SCAN": 0.03, "HISS": 0.02, "r²SCAN": 0.04}, "states": [{"charge": -1, "net_spin_μB": 5, "structure_in_HSE06": "One Fe lies on a 4-fold site of Si, with 4 Ge at 2.43 Å.", "relaxation_energy_eV": {"HSE06": 0.04, "DD-r²SCAN": 0.04, "HISS": 0.03, "r²SCAN": 0.05}, "phonon_energy_meV": {"HSE06": 24, "DD-r²SCAN": 23, "HISS": 26, "r²SCAN": 23}, "Huang_Rhys_factor": {"HSE06": 1.5, "DD-r²SCAN": 1.8, "HISS": 1.3, "r²SCAN": 2.1}}, {"charge": -2, "net_spin_μB": 4, "structure_in_HSE06": "One Fe lies on a 4-fold site of Si, with 4 Ge at 2.41 Å.", "relaxation_energy_eV": {"HSE06": 0.03, "DD-r²SCAN": 0.04, "HISS": 0.03, "r²SCAN": 0.05}, "phonon_energy_meV": {"HSE06": 24, "DD-r²SCAN": 23, "HISS": 26, "r²SCAN": 23}, "Huang_Rhys_factor": {"HSE06": 1.4, "DD-r²SCAN": 1.8, "HISS": 1.3, "r²SCAN": 2.1}}], "electron_capture": {"reaction": "Fe_Si(-1) + e⁻ → Fe_Si(-2)", "centre": "repulsive", "energy_released_eV": {"HSE06": 0.21, "DD-r²SCAN": 0.08, "HISS": 0.48, "r²SCAN": -0.09}, "barrier_on_the_curves_eV": {"HSE06": 0.23, "DD-r²SCAN": 0.01, "HISS": 1.63, "r²SCAN": 0.1}, "Marcus's_barrier_eV": {"HSE06": 0.22, "DD-r²SCAN": 0.01, "HISS": 1.5, "r²SCAN": 0.1}, "emitted_light_eV": {"HSE06": 0.18, "HISS": 0.45}, "its_width_at_0_K_eV": {"HSE06": 0.07, "HISS": 0.07}, "absorbed_light_that_frees_the_carrier_eV": {"HSE06": 0.25, "DD-r²SCAN": 0.12, "HISS": 0.51}, "no_cross_section": "No usable electron–phonon coupling was obtained."}, "hole_capture": {"reaction": "Fe_Si(-2) + h⁺ → Fe_Si(-1)", "centre": "attractive", "energy_released_eV": {"HSE06": 0.88, "DD-r²SCAN": 1.02, "HISS": 0.87, "r²SCAN": 0.87}, "barrier_on_the_curves_eV": {"HSE06": "over 2.5", "DD-r²SCAN": "over 2.5", "HISS": "over 2.5", "r²SCAN": "over 2.5"}, "Marcus's_barrier_eV": {"HSE06": "over 2.5", "DD-r²SCAN": "over 2.5", "HISS": "over 2.5", "r²SCAN": "over 2.5"}, "emitted_light_eV": {"HSE06": 0.84, "DD-r²SCAN": 0.98, "HISS": 0.84}, "its_width_at_0_K_eV": {"HSE06": 0.07, "DD-r²SCAN": 0.07, "HISS": 0.07}, "absorbed_light_that_frees_the_carrier_eV": {"HSE06": 0.91, "DD-r²SCAN": 1.06, "HISS": 0.9}, "no_cross_section": "No usable electron–phonon coupling was obtained."}, "agreement_between_methods": {"the_level_lies": {"in the gap's upper half": "HSE06, DD-r²SCAN and HISS", "outside the gap": "r²SCAN"}, "the_lower_barrier_on_the_curves_is": {"the electron's": "HSE06, DD-r²SCAN, HISS and r²SCAN"}, "the_electron's_capture_is": {"inverted": "HSE06, DD-r²SCAN and HISS", "not inverted": "r²SCAN"}, "the_hole's_capture_is": {"inverted": "HSE06, DD-r²SCAN, HISS and r²SCAN"}, "range_of_λ_among_the_hybrids_as_percent_of_its_mean": 25}, "atoms_in_HSE06": {"orbital_that_takes_the_carrier": "By Löwdin's projections at x = 0.5 and one k-point, which can make like atoms differ, it has 93% on Fe1 (mostly d), and 0% on the half of the atoms that is furthest from the defect.", "bonds_and_near_distances_that_change_most_Å_from_-1_to_-2": ["Ge4–Fe1 2.427 → 2.410", "Ge2–Fe1 2.427 → 2.410", "Ge1–Fe1 2.427 → 2.410", "Ge3–Fe1 2.427 → 2.410", "Ge4–Si4 2.388 → 2.379", "Si2–Ge3 2.387 → 2.379"], "columns": "atom | place at x = 0, in Å from the defect's middle | move to x = 1, in Å | moments at x = 0 and 1, in μB", "nearest_atoms": ["Fe1 | 0.00 0.00 0.00 | 0.00 0.00 0.00 | 3.77 3.45", "Ge1 | 1.40 -1.40 1.40 | -0.01 0.00 -0.01 | 0.12 0.04", "Ge2 | -1.40 1.40 1.40 | 0.01 0.00 -0.01 | 0.12 0.04", "Ge3 | -1.40 -1.40 -1.40 | 0.01 0.00 0.01 | 0.12 0.04", "Ge4 | 1.40 1.40 -1.40 | -0.01 0.00 0.01 | 0.12 0.04", "Si1 | 2.78 0.02 -2.78 | -0.01 0.01 0.01 | 0.03 0.02", "Si2 | -2.78 -2.78 -0.02 | 0.00 0.00 -0.02 | 0.03 0.01", "Si3 | -2.78 -0.02 -2.78 | 0.01 -0.01 0.01 | 0.03 0.02", "Si4 | 2.78 2.78 -0.02 | 0.00 0.00 -0.02 | 0.03 0.01"]}, "curves_in_HSE06": {"columns": "x | Q in u½Å | the cell's energy in eV above its own minimum, of Fe_Si(-1) | of Fe_Si(-2). Brackets mark a point that the curve leaves out, as one charge's electrons are changing their state there or before it, and a dash one that wasn't obtained.", "points": ["-8.72 | -6.18 | 2.594 | 3.181", "-6.37 | -4.51 | 1.396 | 1.850", "-4.15 | -2.94 | 0.598 | 0.913", "-2.00 | -1.42 | 0.139 | 0.312", "0.00 | 0.00 | 0.000 | 0.035", "0.50 | 0.35 | 0.009 | 0.009", "1.00 | 0.71 | 0.036 | 0.000", "3.01 | 2.13 | 0.320 | 0.141", "5.14 | 3.64 | 0.934 | 0.601", "7.31 | 5.18 | 1.889 | 1.400", "9.59 | 6.80 | 3.246 | 2.600"]}, "host_crystal": {"primitive_cell_Å": ["2.7734 -2.7734 0.0000", "-2.7734 0.0000 -2.7734", "2.7734 2.7734 0.0000"], "supercell_matrix": [[3, 6, 3], [3, 0, 3], [3, 0, -3]], "nearest_image_Å": 16.6, "means_over_directions_in_HSE06": {"optical_permittivity": 12.37, "static_permittivity": 12.4}, "masses_of_one_band_and_valley_in_HSE06": {"electron": {"density_of_states": 0.33, "harmonic_mean": 0.26}, "hole": {"density_of_states": 0.46, "harmonic_mean": 0.16}}}, "notes_on_the_results": {"notes_with_values_in_HSE06_unless_they_name_another_method": ["In r²SCAN the level lies outside the gap, so one of the two charges would give up its carrier to a band."]}, "run_times": ["HSE06 relaxation and search for lower electronic states in our DFT code, 3 runs (216 atoms): 80 to 201 s each on one H200.", "HSE06 in our DFT code: both charges' relaxations, the points of both curves, and the searches for lower electronic states (216 atoms): 1,093 s on one H200.", "HSE06 relaxation of the perfect supercell, and band edges in the primitive cell, in our DFT code (216 atoms): 18 s on one H200.", "DD-r²SCAN in our DFT code: both charges' relaxations, the points of both curves, and the searches for lower electronic states (216 atoms): 1,319 s on one H200.", "DD-r²SCAN relaxation of the perfect supercell, and band edges in the primitive cell, in our DFT code (216 atoms): 23 s on one H200.", "HISS in our DFT code: both charges' relaxations, the points of both curves, and the searches for lower electronic states (216 atoms): 943 s on one H200.", "HISS relaxation of the perfect supercell, and band edges in the primitive cell, in our DFT code (216 atoms): 36 s on one H200.", "r²SCAN in our DFT code: both charges' relaxations, the points of both curves, and the searches for lower electronic states (216 atoms): 6,854 s on 32 vCPUs (AMD EPYC).", "r²SCAN relaxation of the perfect supercell, and band edges in the primitive cell, in our DFT code (216 atoms): 63 s on 32 vCPUs (AMD EPYC)."]}